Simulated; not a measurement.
{"formula": "Sc3Pd12Bi", "space_group": "P4/mmm", "property": "orbital make-up of the electronic states", "method": {"name": "r²SCAN, with Löwdin's projections of the states", "program": "our DFT code", "known_error": "In our tests on 61 crystals, our DFT code and VASP agreed within 0.05 eV on a centre and 1 point on a share nine times in ten, but another choice of orbitals often changes a share by 10 to 60% of itself, and typically moves a centre by 0.1 eV, or by 0.3 for an early metal's d and 0.7 for a metal's p."}, "notes": ["Our DFT code projects the states on free atoms' orbitals, made orthogonal by Löwdin's method, and our own script averages over energy, so counts and shares are approximate.", "A shell's centre is the mean energy of the middle 80% of its filled states, over all its element's atoms, and its marks are the means around their 10% and 90% points. Its count includes its share of the bonds, so a formally empty shell has one too.", "Energies are from the Fermi level, and states are counted down to −12 eV, or −17 for Sc 3d, Bi 6s and Bi 6p. A shell may have gaps between its marks, so its centre is a mean and needn't be a level. Weight in a distant band can pull a mark far out, and the centre too.", "Densities of states are of both spins, and are converged to about 5%, except beside narrow peaks and in dips. Those at the Fermi level are averaged over about 0.1 eV, so beside a steep edge they take in its tail.", "The rest of the states lies in shells that aren't named, such as most elements' outer s, or in no orbital, as between the atoms. Most metals' empty p shells aren't projected on, so their neighbours' counts and shares take in part of that weight.", "The d shell of Sc is wide enough to take in part of the neighbours' states, so its weight in the filled states and at the Fermi level can be too high.", "These states are calculated without spin–orbit coupling, which would split Bi 6p."], "structure": {"cell": {"a": 4.006, "c": 16.006}, "sites": [["Sc", "1a", 0, 0, 0], ["Sc", "2g", 0, 0, 0.2431], ["Pd", "1c", 0.5, 0.5, 0], ["Pd", "1d", 0.5, 0.5, 0.5], ["Pd", "2h", 0.5, 0.5, 0.2479], ["Pd", "4i", 0, 0.5, 0.1232], ["Pd", "4i", 0, 0.5, 0.3691], ["Bi", "1b", 0, 0, 0.5]], "relaxed_in": "r²SCAN", "starting_structure": "a calculated one from the Alexandria database"}, "values": {"filled_shells": {"Sc 3d": {"electrons_per_atom": 1.7, "centre_eV": -2.6, "lower_mark_eV": -4.5, "upper_mark_eV": -0.5}, "Pd 4d": {"electrons_per_atom": 9.3, "centre_eV": -2.74, "lower_mark_eV": -4.4, "upper_mark_eV": -1.0}, "Bi 6s": {"electrons_per_atom": 1.7, "centre_eV": -11.32, "lower_mark_eV": -12.7, "upper_mark_eV": -2.3}, "Bi 6p": {"electrons_per_atom": 2.9, "centre_eV": -4.67, "lower_mark_eV": -6.2, "upper_mark_eV": -1.2}}, "states_at_the_fermi_level_per_eV_per_atom": 0.38, "mean_states_per_eV_per_atom_in_ranges_from_the_fermi_level": {"−1.5 to 0 eV": 0.99, "−0.3 to 0 eV": 0.65, "0 to 0.3 eV": 0.25, "0 to 1.5 eV": 0.26}, "shares_at_the_fermi_level_percent": {"Pd 4d": 55, "Sc 3d": 14, "Bi 6p": 6, "the rest": 24}, "states_at_the_fermi_level_per_eV_per_atom_of_its_element": {"Sc 3d": 0.28, "Pd 4d": 0.28, "Bi 6s": 0.018, "Bi 6p": 0.38}}, "ground_state": {"method": "r²SCAN", "program": "our DFT code", "energy_above_hull_meV_per_atom": 1, "magnetic_order": "none"}, "notes_on_the_results": {"notes": ["Within 1.5 eV of the Fermi level the density of states, per eV and atom and averaged over about 0.1 eV, is highest (1.89) at the lower end of that range. Within 1.5 eV of the Fermi level it is lowest (0.14) at +1.45 eV."]}, "run_times": {"this_property": ["Our DFT code, r²SCAN single point with density of states (16 atoms, 243 k-points, 1,024-point k-mesh for the density of states): 34 s on 16 vCPUs (AMD EPYC)."]}}